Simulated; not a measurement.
{"formula": "SrSnSe2", "space_group": "Cm", "property": "Seebeck coefficient against doping and temperature", "of": {"carriers": "electrons"}, "method": {"name": "Boltzmann equation at a constant relaxation time, on r²SCAN's bands with spin–orbit coupling and without rVV10", "program": "The DFT code and BoltzTraP2 26.3.1", "known_error": "In our tests on 18 doped crystals with gaps under 1 eV in r²SCAN, it missed 76 measured coefficients by 24 μV/K in the median, and nine in ten by under 100."}, "notes": ["BoltzTraP2 interpolated the bands from 477 k-points that symmetry leaves distinct, and misses further points near the edges by about 6 meV.", "The undoped values hang on the gap, and the coefficient above all on the assumption that electrons and holes have the same relaxation time. At 300 K they hold only for a perfect crystal, since a real one's defects can outnumber so few carriers.", "Each mass is that of one parabolic band with as many electrons and the same conductivity or Seebeck coefficient. Those are of the electrons alone, and count the undoped crystal's own among them.", "The values without an axis are for grains of all orientations side by side. In so low a symmetry the axes are the conductivity's principal ones, which are found anew at each doping and temperature.", "While one sign of carrier conducts, the coefficient depends on how the relaxation time changes with energy, and not on its length. The second set of values has scattering in proportion to the density of states, which in doped crystals missed measurements by more, nearly always falling short, and sometimes had the wrong sign.", "Doping only moves the Fermi level in the static crystal's bands, which is crude at 10²¹ per cm³. Phonon drag and polarons are left out, and whether the crystal can be so doped or so heated isn't calculated."], "caution": "Some of these results are doubtful; see the notes after them.", "structure": {"cell": {"a": 6.189, "b": 6.137, "c": 6.192, "beta": 89.62}, "sites": [["Sr", "2a", 0, 0, 0], ["Sn", "2a", 0.4827, 0, 0.5201], ["Se", "2a", 0.0305, 0, 0.5023], ["Se", "2a", 0.4986, 0, 0.9703]], "relaxed_in": "r²SCAN+rVV10", "starting_structure": "a calculated one from the Alexandria database"}, "values": {"net_doping_per_cm3": [1e+18, 1e+19, 1e+20, 1e+21], "seebeck_coefficient_microvolt_per_K": {"300 K": [-366, -178, -59, null], "600 K": [-446, -270, -115, null], "900 K": [-167, -322, -166, null]}, "seebeck_coefficient_with_scattering_by_density_of_states_microvolt_per_K": {"300 K": [-326, -136, -24, null], "600 K": [-377, -208, -55, null], "900 K": [-54, -240, -88, null]}, "seebeck_coefficient_by_axis_microvolt_per_K": {"best conducting": {"300 K": [-364, -175, -58, null], "600 K": [-446, -266, -114, null], "900 K": [-211, -321, -163, null]}, "second": {"300 K": [-378, -191, -61, null], "600 K": [-459, -280, -117, null], "900 K": [-198, -328, -165, null]}, "third": {"300 K": [-356, -170, -61, null], "600 K": [-413, -266, -119, null], "900 K": [54, -310, -185, null]}}, "conductivity_over_relaxation_time_1e18_per_ohm_m_s": {"300 K": [0.14, 1.4, 12, null], "600 K": [0.13, 1.3, 11, null], "900 K": [0.3, 1.2, 11, null]}, "conductivity_over_relaxation_time_by_axis_1e18_per_ohm_m_s": {"best conducting": {"300 K": [0.27, 2.7, 22, null], "600 K": [0.25, 2.4, 21, null], "900 K": [0.52, 2.2, 20, null]}, "second": {"300 K": [0.1, 1.0, 10, null], "600 K": [0.11, 1.0, 9.8, null], "900 K": [0.24, 1.0, 9.2, null]}, "third": {"300 K": [0.045, 0.42, 3.4, null], "600 K": [0.041, 0.38, 3.3, null], "900 K": [0.14, 0.37, 3.3, null]}}, "undoped_seebeck_coefficient_microvolt_per_K": {"300 K": 40, "600 K": 15, "900 K": 1}, "undoped_seebeck_coefficient_with_scattering_by_density_of_states_microvolt_per_K": {"300 K": 279, "600 K": 150, "900 K": 84}, "undoped_seebeck_coefficient_by_axis_microvolt_per_K": {"best conducting": {"300 K": -136, "600 K": -74, "900 K": -52}, "second": {"300 K": 118, "600 K": -3, "900 K": -30}, "third": {"300 K": 423, "600 K": 286, "900 K": 205}}, "undoped_conductivity_over_relaxation_time_1e18_per_ohm_m_s": {"300 K": 8.5e-05, "600 K": 0.03, "900 K": 0.28}, "undoped_conductivity_over_relaxation_time_by_axis_1e18_per_ohm_m_s": {"best conducting": {"300 K": 0.00014, "600 K": 0.049, "900 K": 0.46}, "second": {"300 K": 6.1e-05, "600 K": 0.023, "900 K": 0.22}, "third": {"300 K": 5.3e-05, "600 K": 0.018, "900 K": 0.15}}, "undoped_carriers_of_each_sign_per_cm3": {"300 K": 280000000000000.0, "600 K": 1.1e+17, "900 K": 1.1e+18}, "fermi_level_above_the_conduction_band_bottom_eV": {"300 K": [-0.05, 0.02, 0.18, null], "600 K": [-0.15, -0.03, 0.16, null], "900 K": [-0.24, -0.1, 0.13, null]}, "conductivity_mass_in_electron_masses": {"300 K": [0.2, 0.2, 0.24, null], "600 K": [0.22, 0.22, 0.25, null], "900 K": [0.24, 0.24, 0.26, null]}, "seebeck_mass_in_electron_masses": {"300 K": [0.37, 0.37, 0.43, null], "600 K": [0.4, 0.4, 0.46, null], "900 K": [0.45, 0.45, 0.51, null]}, "highest_power_factor_over_relaxation_time_1e10_W_per_m_K2_s": {"300 K": 5.4, "600 K": 24, "900 K": 54}, "doping_at_that_power_factor_per_cm3": {"300 K": 7e+20, "600 K": 8e+20, "900 K": 9e+20}, "seebeck_coefficient_at_that_power_factor_microvolt_per_K": {"300 K": -30, "600 K": -61, "900 K": -88}, "with_a_coefficient_of_at_least_100_microvolt_per_K": {"highest_power_factor_over_relaxation_time_1e10_W_per_m_K2_s": {"300 K": 4.6, "600 K": 15, "900 K": 42}, "doping_at_that_power_factor_per_cm3": {"300 K": 2e+19, "600 K": 1e+20, "900 K": 5e+20}, "seebeck_coefficient_at_that_power_factor_microvolt_per_K": {"300 K": -122, "600 K": -101, "900 K": -101}}, "gap_of_these_bands_eV": 0.51}, "ground_state": {"method": "r²SCAN+rVV10", "program": "dft", "energy_above_hull_meV_per_atom": 18, "magnetic_order": "none"}, "notes_on_the_results": {"notes": ["The undoped crystal's own electrons and holes change the coefficient by 10 μV/K or more up to 10¹⁸ per cm³ at 600 K and up to 10¹⁹ at 900 K, and the second set's often at heavier doping and lower temperature too. Those values hang on the gap, and on giving electrons and holes the same relaxation time. r²SCAN usually makes a gap too narrow. HSE06 gives these bands a gap of 0.62 eV.", "The bands have a gap of 0.51 eV, against a gap of 0.57 eV without spin–orbit coupling.", "Within 0.3 eV of their bottom, the conduction bands have minima at a point near k = (0.48, 0.5, −0.45) (2 valleys, in one spin–orbit branch). Here k is in the reciprocal axes of the conventional cell. Valleys with a barrier of under 15 meV between them count as one. Where the coupling parts the spins, a valley that is named for a point may lie beside it.", "A null Seebeck coefficient at one doping is where the Fermi level would lie over 0.5 eV beyond the gap, which wasn't calculated.", "The highest power factor is sought among the dopings of 10¹⁷ to 10²¹ per cm³ that give the coefficient the carriers' own sign, and leave the Fermi level within 0.5 eV of the gap. At 300, 600 and 900 K it is still rising at one of those limits. At 300, 600 and 900 K its coefficient is under 100 μV/K in size, so the carriers' own conduction of heat would leave a poor thermoelectric.", "The remaining notes are on the crystal's structure and ground state.", "At its size, the gap in r²SCAN+rVV10 is typically 20 to 40% too narrow, by our tests, and can be under half the real one."]}, "run_times": {"this_property": ["r²SCAN single point, 2 runs (4 atoms): 5 s (72 k-points) and 12 s (300 k-points) on 4 vCPUs (AMD EPYC).", "r²SCAN single point with band energies, 2 runs (4 atoms, 192 k-points): 8 s (bands at 7 k-points) and 16 s (bands at 242 k-points) on 4 vCPUs (AMD EPYC).", "r²SCAN+SOC single point with band energies, 3 runs (4 atoms, 150 k-points): from 14 s (bands at 225 k-points) to 21 s (bands at 186 k-points) on 16 vCPUs (AMD EPYC), summing to 50 s.", "BoltzTraP2, band interpolation and Boltzmann transport (4 atoms, 8 bands, 477 irreducible k-points): 7 s on 4 vCPUs (AMD EPYC).", "BoltzTraP2, band interpolation and search for valleys (4 atoms, 8 bands, 477 irreducible k-points): 5 s on 4 vCPUs (AMD EPYC).", "Together these used 17 vCPU-minutes."]}}